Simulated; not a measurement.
{"formula": "Ba6RhN2", "space_group": "C2/m", "property": "one free layer's structure and bands, and the energy to peel it off the crystal", "method": {"name": "r²SCAN+rVV10", "program": "dft", "known_error": "Layers with moments or a Hubbard U are all but untested against measurement, and in our tests of r²SCAN+rVV10 on others its exfoliation energies lay within the wide scatter of measurements for three crystals and 35% under the one measurement for a fourth, and of gapless layers only graphene has been compared, whose work function it put 0.3 eV too low."}, "notes": ["The layer's values leave out spin–orbit coupling.", "The free layer keeps the order of spins that it has within the crystal, and no other was tried.", "r²SCAN can give a metal moments that the real one lacks, so the layer's may be false, and so may the bands that it has with them.", "The layer was relaxed with about 14 Å of vacuum between its images, keeping its symmetry, and wasn't tested for distortions or unstable vibrations. Its cell is converged to about 0.3% by its stress, with any steps made between relaxations in fixed cells.", "The space group and the ground state are the bulk crystal's, as are the sizes of the errors in the later notes, though their warnings about the method hold for the layer too."], "caution": "Some of these results are doubtful; see the notes after them.", "structure": {"free_layer": {"layer_group_in_its_standard_setting": "c2/m11", "cell": {"a": 4.16, "b": 10.956, "gamma": 100.94}, "columns": ["element", "x", "y", "height_Å"], "atoms": [["Ba", 0.5692, 0.1383, -1.592], ["Ba", 0.2249, 0.4498, -1.478], ["Ba", 0.8821, 0.7641, -1.462], ["Ba", 0.1179, 0.2359, 1.462], ["Ba", 0.7751, 0.5502, 1.478], ["Ba", 0.4308, 0.8617, 1.592], ["Rh", 0.0, 0.0, 0.0], ["N", 0.3261, 0.6522, -0.013], ["N", 0.6739, 0.3478, 0.013]], "relaxed_in": "r²SCAN+rVV10"}, "bulk_crystal": {"cell": {"a": 18.526, "b": 4.113, "c": 9.268, "beta": 108.8}, "sites": [["Ba", "4i", 0.167, 0, 0.1363], ["Ba", "4i", 0.1746, 0, 0.5447], ["Ba", "4i", 0.4854, 0, 0.7572], ["Rh", "2a", 0, 0, 0], ["N", "4i", 0.3273, 0, 0.655]], "relaxed_in": "r²SCAN+rVV10", "starting_structure": "a calculated one from the Alexandria database"}}, "values": {"exfoliation_energy_meV_per_Å2": 38.1, "exfoliation_energy_meV_per_atom": 188, "exfoliation_energy_from_a_better_stacking_meV_per_Å2": 39.6, "layer_band_gap_eV": 0.0, "layer_states_at_fermi_level_per_eV_per_atom": 0.45, "layer_work_function_eV": 2.79, "layer_magnetic_order": "ferromagnetic", "layer_net_moment_μB_per_formula_unit": 1.37, "layer_thickness_between_outermost_nuclei_Å": 3.18, "layer_strain_when_freed_percent": {"least": -0.3, "greatest": 1.1}, "layer_spacing_in_the_crystal_Å": 7.53, "shortest_contact_between_layers_Å": 4.97}, "ground_state": {"method": "r²SCAN+rVV10", "program": "dft", "energy_above_hull_meV_per_atom": 18, "magnetic_order": "ferromagnetic", "kind_of_order_is_decided_in_this_method": false}, "notes_on_the_results": {"notes": ["Those differ slightly, which adds to the error of any difference between the runs, and can by itself fail a check.", "By an estimate from runs of rigid layers, the crystal would gain 1.5 meV/Å² by sliding its layers to another stacking.", "The shortest contact between the crystal's layers is Ba–Ba, which may be partly a chemical bond, unlike those in the van der Waals crystals of our tests.", "The remaining notes are on the crystal's structure and ground state.", "The magnetic order is undecided, since no order with opposed spins was tried. DFT often gives a metal weak moments that the real one lacks, so this one's may not be real."]}, "run_times": {"this_property": ["r²SCAN+rVV10 single point, 10 runs (9 atoms, 630 k-points, spin-polarised): 83 s to 2.4 min each on 16 vCPUs (AMD EPYC), summing to 18 min.", "r²SCAN+rVV10 single point, 2 runs (9 atoms, spin-polarised, cell with vacuum): 87 s (65 k-points) and 6.7 min (70 k-points) on 16 vCPUs (AMD EPYC).", "r²SCAN+rVV10 relaxation in a fixed cell, 5 runs (9 atoms, 70 k-points, spin-polarised, cell with vacuum): from 2.4 min (3 steps) to 9.6 min (4 steps) on 16 vCPUs (AMD EPYC), summing to 25 min.", "r²SCAN+rVV10 single point with band energies (9 atoms, 65 k-points, bands at 96 k-points, spin-polarised, cell with vacuum): 95 s on 16 vCPUs (AMD EPYC).", "Together these used 14 vCPU-hours."]}}